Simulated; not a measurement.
{"formula": "Cu2FeF6", "space_group": "P2_1/c", "property": "relaxed structure and formation energy", "method": {"name": "r²SCAN+U (U = 3 eV on Cu and 2.5 eV on Fe)", "program": "dft", "known_error": "On oxides, oxysalts and halides of mono- and divalent Cu in our tests, each left out of the fit of its elements' energies, it missed measured formation enthalpies by 0.02 eV per atom on average. Its competing phases and elements may have used any of our builds. Put on one zero, their energies agreed within 0.13 meV per atom in nine of ten, but about one magnetic run in fifty ended in another state."}, "notes": ["A learned potential took the relaxation's first steps, and DFT finished it. No distortion of lower symmetry was looked for, except any that an order of spins or orbitals brings, so the crystal may be unstable against one.", "The hull is built from a list of measured and predicted phases of these elements, in the same method. Most of those were relaxed by a learned potential and then loosely by DFT, which in a few left the potential's cell as it was.", "The energies of the metals with a U, and of O₂, F₂ and Cl₂, each have a shift that is fitted to measured formation enthalpies.", "In our tests on fluorides of Cr and Co, the method favoured the metal's higher valence by about 0.2 eV per metal atom, which bears on the energy above the hull.", "A label such as F1 counts that element's sites, in the structure's order.", "The formation energy is relative to Cu's fitted energy, Fe's fitted energy and F₂'s fitted energy.", "Our list of phases has no other structure of this formula, so none was compared.", "Its gap is called direct or indirect in the zone of the magnetic cell, which is twice as large as the crystal's primitive cell and folds its bands.", "In our tests on five chlorides and bromides, the gap in r²SCAN with a U was up to 1.5 eV too narrow. We have tested no fluoride, whose gap may be several eV too narrow.", "r²SCAN+U can choose the wrong magnetic order, or give one to a crystal that really has none.", "Where Cu is beyond divalent, the gap and the moments can be false: r²SCAN with a U gave both to LaCuO₃, whose films are paramagnetic metals (Wang et al., arXiv:2504.07369, 2025).", "With a U, an order of the d orbitals can distort a crystal far more than it really does."], "caution": "Some of these results are doubtful; see the notes after them.", "values": {"formation_energy_eV_per_atom": -2.058, "energy_above_hull_meV_per_atom": 54, "band_gap_eV": 0.67, "gap_is_direct": false, "least_direct_gap_eV": 0.68, "density_g_per_cm3": 4.48, "volume_Å3_per_atom": 12.23, "magnetic_order": "antiferromagnetic", "kind_of_order_is_decided_in_this_method": true, "net_moment_μB_per_formula_unit": 0.0, "dimensions_of_bonding": 3, "is_polar": false, "nearest_neighbours_Å": {"Cu–F": 1.88, "Fe–F": 1.99}, "neighbours": {"Cu": "6 F (4 at 1.88 to 1.98 and 2 at 2.28 to 2.39 Å) [CuF₆ octahedron, uneven bonds, angles 78 to 100°]", "Fe": "6 F (2 at 1.99, 2 at 2.07 and 2 at 2.14 Å) [FeF₆ octahedron, angles 80 to 100°]", "F1": "2 Cu at 1.88 and 2.28 Å and 1 Fe at 2.07 Å", "F2": "2 Cu at 1.95 and 1.98 Å and 1 Fe at 2.14 Å", "F3": "2 Cu at 1.91 and 2.39 Å and 1 Fe at 1.99 Å"}, "shortest_distances_of_other_pairs_Å": {"Cu–Cu": 3.02, "Cu–Fe": 3.23}, "lowest_mixture_of_other_formulas": [{"formula": "CuF2", "space_group": "P2_1/c", "share_of_atoms": 0.5, "formation_energy_eV_per_atom": -1.878, "structure_is_from": "the Materials Project"}, {"formula": "FeF3", "space_group": "R-3c", "share_of_atoms": 0.444, "formation_energy_eV_per_atom": -2.638, "structure_is_from": "the Materials Project"}, {"formula": "Cu", "share_of_atoms": 0.056}], "energy_above_that_mixture_meV_per_atom": 54}, "structure": {"cell": {"a": 4.548, "b": 5.715, "c": 9.61, "beta": 118.23}, "sites": [["Cu", "4e", 0.1731, 0.0002, 0.6782], ["Fe", "2a", 0, 0, 0], ["F", "4e", 0.0801, 0.1539, 0.8264], ["F", "4e", 0.1975, 0.6585, 0.004], ["F", "4e", 0.4217, 0.1383, 0.1653]], "relaxed_in": "r²SCAN+U (U = 3 eV on Cu and 2.5 eV on Fe)", "before_relaxation": {"source": "a calculated one from the Alexandria database", "space_group": "Pnnm", "cell": {"a": 4.891, "b": 5.666, "c": 8.68}, "sites": [["Cu", "4e", 0, 0, 0.1873], ["Fe", "2c", 0, 0.5, 0], ["F", "4g", 0.1743, 0.1802, 0], ["F", "8h", 0.2378, 0.6317, 0.1606]]}}, "notes_on_the_results": {"notes": ["The crystal's relaxation began in space group Pnnm with 18 atoms in the primitive cell, and didn't keep that symmetry.", "Through its 6 F, Cu shares edges with 1 Cu and 2 Fe, and corners with 4 Cu (Cu–F–Cu 128 to 133°) and 2 Fe. Through its 6 F, Fe shares edges with 4 Cu, and corners with 4 Cu.", "The lowest calculated mixture of competing phases rests on the fitted energy of Cu, with which that metal's compounds are usually off by 0.1 eV for each of its atoms, and seldom by over 0.3. Alloys and other metal-rich compounds of Cu are left out in r²SCAN+U, and one of them might lower the mixture.", "Occupations of the d shells' natural orbitals, out of 1 for each spin, with U = 3 eV on Cu and 2.5 eV on Fe: Cu, majority 1.00 × 2, 0.99 × 3 and minority 1.00 × 3, 0.99, 0.24; Fe, majority 1.00 × 4, 0.99 and minority 0.93, 0.10, 0.06, 0.03 × 2.", "The electrons with a U may settle in several states, and this is the lowest that a search found in this cell. The orbitals with a U have less symmetry than the starting structure, and the atoms were free to follow."]}, "run_times": {"relaxation_and_ground_state": ["The learned potential PET-OMat, first guess at the structure, which DFT may not use (18 atoms): 9 s on 4 vCPUs (AMD EPYC).", "r²SCAN+U single point (18 atoms, 36 k-points, spin-polarised): 42 s on 4 vCPUs (AMD EPYC).", "r²SCAN+U single point, 12 runs (spin-polarised): from 21 s (18 atoms, 80 k-points, light settings) to 3.2 min (36 atoms, 48 k-points, light settings) on 16 vCPUs (AMD EPYC), summing to 18 min.", "r²SCAN+U search for the lowest filling of the orbitals, 3 runs (spin-polarised, light settings): from 50 s (36 atoms, 9 k-points) to 7.5 min (18 atoms, 12 k-points) on 4 vCPUs (AMD EPYC), summing to 12 min.", "r²SCAN+U single point, 7 runs: from 11 s (18 atoms, 80 k-points, light settings) to 33 s (36 atoms, 12 k-points, spin-polarised, light settings) on 4 vCPUs (AMD EPYC), summing to 2.7 min.", "r²SCAN+U single point, 15 runs (spin-polarised): from 11 s (18 atoms, 120 k-points, light settings) to 99 s (36 atoms, 48 k-points, light settings) on 16 vCPUs (AMD EPYC), summing to 11 min.", "r²SCAN+U relaxation, 5 runs (spin-polarised): from 17 s (18 atoms, 80 k-points, 2 steps) to 3.0 min (18 atoms, 180 k-points, 19 steps) on 16 vCPUs (AMD EPYC), summing to 6.9 min.", "r²SCAN+U single point with band energies, 2 runs (36 atoms, 96 k-points, spin-polarised): 50 s (bands at 35 k-points) and 86 s (bands at 100 k-points) on 16 vCPUs (AMD EPYC).", "Together these used 11 vCPU-hours."]}}